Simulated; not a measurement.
{"formula": "BaSr2Cr2O8", "space_group": "C2", "property": "magnetic ordering temperature, exchange couplings and magnons", "method": {"name": "r²SCAN+U (U = 1 eV on Cr) fit to collinear orders' energies, with a classical Monte Carlo", "program": "The DFT code and UppASD 6.0.2", "known_error": "On oxides and fluorides with a U it was mostly too low, and came within a quarter of the measured ordering temperature for 7 of 9 in our first test but only 1 of 11 in a second, where it gave 0.1 to 2 times the measured one, and it was far too high for a ferromagnetic iodide."}, "notes": ["These values belong to the calculated collinear order, which may well not be the real one, and another order would have others.", "The couplings are from the energies of collinear orders, with the relaxed crystal held. 21 runs were made, in cells of up to 26 atoms. The k-meshes have 48 to 96 points.", "The Curie–Weiss temperature is much rougher than an ordering temperature, and can have the wrong sign where couplings compete.", "A coupling's neighbours are the number of such pairs that an atom of its first site has, on average.", "With the same couplings, quantum spins S would have mean-field and Curie–Weiss temperatures (S + 1)/S times as large as these classical ones.", "With a U the couplings and magnons may still be too strong. Classical spins order too low, which can hide that in the temperature.", "The remaining notes are on the crystal's structure and ground state.", "r²SCAN+U can choose the wrong magnetic order, or give one to a crystal that really has none.", "With a U, an order of the d orbitals can distort a crystal far more than it really does."], "caution": "The crystal's structure or ground state is in some doubt; see the notes after the results.", "values": {"curie_temperature_K": 19, "mean_field_temperature_K": 45, "curie_weiss_temperature_K": 45, "model_keeps_the_order": true, "magnon_bandwidth_meV": 43, "spin_wave_stiffness_meV_Å2": 44, "exchange_stiffness_pJ_per_m": 0.19, "mean_spins_with_what_they_induce_μB": {"Cr": 1.0}, "chief_couplings": [{"pair": "Cr–Cr", "distance_Å": 3.75, "neighbours": 1, "J_meV": 7.78}, {"pair": "Cr–Cr", "distance_Å": 4.48, "neighbours": 2, "J_meV": 0.29}, {"pair": "Cr–Cr", "distance_Å": 4.48, "neighbours": 1, "J_meV": 0.05}, {"pair": "Cr–Cr", "distance_Å": 5.6, "neighbours": 2, "J_meV": 0.83}, {"pair": "Cr–Cr", "distance_Å": 5.6, "neighbours": 2, "J_meV": 0.25}, {"pair": "Cr–Cr", "distance_Å": 6.74, "neighbours": 2, "J_meV": 0.08}, {"pair": "Cr–Cr", "distance_Å": 6.74, "neighbours": 2, "J_meV": 0.03}, {"pair": "Cr–Cr", "distance_Å": 7.17, "neighbours": 1, "J_meV": 0.76}]}, "structure": {"cell": {"a": 9.695, "b": 5.607, "c": 7.567, "beta": 115.17}, "sites": [["Ba", "2a", 0, 0, 0], ["Sr", "4c", 0.2042, 0.0135, 0.6134], ["Cr", "4c", 0.0916, 0.511, 0.7741], ["O", "4c", 0.0181, 0.2647, 0.3136], ["O", "4c", 0.0205, 0.7559, 0.3153], ["O", "4c", 0.1734, 0.5322, 0.0204], ["O", "4c", 0.2258, 0.5072, 0.6852]], "relaxed_in": "r²SCAN+U (U = 1 eV on Cr)", "starting_structure": "a calculated one, made by putting other elements into a structure from the Materials Project or the Crystallography Open Database and relaxing it with the learned potential PET-OMat"}, "ground_state": {"method": "r²SCAN+U", "program": "dft", "energy_above_hull_meV_per_atom": 1, "magnetic_order": "ferromagnetic", "kind_of_order_is_decided_in_this_method": false}, "notes_on_the_results": {"notes": ["They are fitted to E = −Σ J e·e over pairs of unit vectors, so a positive J favours parallel spins. There are 12 couplings, out to 7.6 Å, which take in those of longer bonds. Of the couplings, 4 are too small to tell from none, and taken as none. The fit has no separate term for 2 bonds within that reach. The fit misses the energies by 0.04 meV per spin, where those energies span 11 meV per spin.", "All of one atom's couplings add up to: Cr +11.5 meV.", "In the model this order is stable against every small turn, so no spiral, canting or other order lies lower.", "The magnons are from linear spin-wave theory without anisotropy. Their stiffness is the geometric mean of three principal values that run from 16 to 83 meV Å².", "The remaining notes are on the crystal's structure and ground state.", "The crystal's relaxation began in space group R-3m with 13 atoms in the primitive cell, and didn't keep that symmetry.", "The magnetic order is undecided, since the lowest states are too close to rank with confidence.", "The gap depends on the order: in r²SCAN+U and on the same k-points, another state, with opposed spins and no net moment, has a gap that is 0.12 eV wider.", "In our tests on oxides of tetravalent or pentavalent Cr, so narrow a gap in r²SCAN with a U was typically a quarter of HSE06's. So it may be several times too narrow, though the only one that we could set against measurement was too wide."]}, "run_times": {"this_property": ["r²SCAN+U single point, 20 runs (spin-polarised): from 17 s (13 atoms, 96 k-points) to 61 s (26 atoms, 64 k-points) on 16 vCPUs (AMD EPYC), summing to 11 min.", "r²SCAN+U single point (13 atoms, 96 k-points, spin-polarised): 33 s on 4 vCPUs (AMD EPYC).", "UppASD, classical Heisenberg Monte Carlo temperature scan with the model's ground state and spin waves (2 spins and 13 couplings per cell, supercells of some thousands of spins): 23 s on 16 vCPUs (AMD EPYC).", "Together these used 3.0 vCPU-hours."]}}